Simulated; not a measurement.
{"material": "amorphous Ge₄₂Te₅₈", "family": "selector and phase-change alloys", "design": {"base": "Ge", "second": "Te", "second_percent": 58, "third": null, "third_percent": 0, "fourth": null, "fourth_percent": 0}, "nominal_atomic_percent": {"Ge": 42.0, "Te": 58.0}, "method": "One cell of this glass, which learned potentials quenched from the melt and DFT then relaxed. One cell's values scatter about the glass's. The melts were cooled under a load, which was chosen to bring six trial glasses near their measured densities. So fast a quench leaves more disorder than a real glass has, and the composition may really crystallise or unmix. VASP then calculated the cells in r²SCAN+rVV10 at one k-point, without spin. A learned potential proposes how the ions follow a strain or a field, and directions in which it slides are pinned. That can leave one cell's modulus a fifth too high. The moduli are Voigt's averages, an upper bound. Neighbours are counted within 0.4 Å of the sum of their covalent radii but not across four-membered rings, and their means are over the atoms. The mean bond length averages each kind of bond's median. The formation energy is from the elements' crystals and molecules, with no correction. The electrons' responses are plain r²SCAN's. The spectrum is of independent electrons on a finer mesh, with the empty bands raised by HSE06's shift. Tauc's line is fitted where α is 100,000 to 400,000 per cm. The index is at 1550 nm, from that spectrum alone. The index leaves out the defects' absorption, below the Tauc gap or under 0.25 eV in r²SCAN. A nearly gapless cell's index can be a fifth from the others'.", "check_against_measurements": {"summary": "Against measurements on chalcogenide films and glasses, this method's mean error, and its root-mean-square error in a change, were: density 3% low and 4% (32 cases, and 1 with no value); Young's modulus 14% low and 20% (32 cases); index 7% high and 11% (18 cases); dielectric constant κ 4% high and 24% (8 cases, and 2 with no value); Tauc gap 22% low and 29% (27 cases). Over amorphous materials of all sorts, they were 1% high and 2% for 50 bond lengths, and 1% high and 13% for 53 coordination numbers. Between like materials the Tauc gap did no better than predicting no change. There were too few cases to judge dielectric constant κ. No formation energy or thermal conductivity was compared.", "properties": {"density": {"bar": "met", "least_change_taken_as_resolved": "10%"}, "Young's modulus": {"bar": "missed, with an error in a change of 20%, against a bar of 13% and 44% for predicting no change", "least_change_taken_as_resolved": "22%"}, "refractive index": {"bar": "missed, with an error in a change of 11%, against a bar of 3.5% and 22% for predicting no change", "least_change_taken_as_resolved": "13%"}, "mean bond length": {"bar": "missed, with an error in a change of 2.7% among films, against a bar of 2% and 22% for predicting no change", "least_change_taken_as_resolved": "4%"}, "mean coordination number": {"bar": "missed, with an error in a change of 13% (15% among films), against a bar of 10% and 69% for predicting no change", "least_change_taken_as_resolved": "17%"}}, "failed": {"Tauc gap, between like materials": "an error in a change of 29%, against a bar of 9% and 24% for predicting no change"}}, "atoms_in_the_cell": {"Ge": 42, "Te": 58}, "density_g_per_cm3": 5.554, "youngs_modulus_gpa": 28.342, "mean_coordination": 2.76, "mean_bond_length_angstrom": 2.692, "formation_energy_ev_per_atom": 0.063, "bulk_modulus_gpa": 20.717, "shear_modulus_gpa": 11.141, "failures": [], "structure_from_the_learned_potential": {"cubic_cell_side_angstrom": 14.576, "positions_angstrom": {"Ge": [[6.423, 0.943, 5.383], [9.735, 7.666, 11.399], [13.393, 12.296, 2.148], [12.181, 9.895, 8.683], [1.464, 11.4, 8.468], [10.227, 4.152, 4.224], [4.673, 6.568, 7.531], [3.47, 3.042, 2.805], [8.428, 11.902, 3.544], [8.45, 11.599, 10.585], [10.482, 1.897, 11.955], [1.635, 10.187, 3.171], [11.861, 2.887, 7.804], [1.005, 9.46, 13.953], [12.103, 13.044, 12.785], [9.306, 3.97, 0.459], [10.706, 0.565, 1.286], [4.627, 5.09, 4.369], [13.881, 3.93, 6.763], [0.523, 7.615, 7.738], [7.576, 11.548, 5.793], [4.816, 9.838, 11.593], [6.143, 3.321, 8.604], [1.255, 11.478, 12.595], [11.364, 13.562, 5.32], [8.017, 5.707, 2.147], [2.934, 2.106, 9.938], [12.071, 12.487, 8.888], [2.941, 1.362, 13.634], [13.438, 4.432, 10.602], [6.251, 1.024, 1.433], [5.476, 9.251, 3.87], [2.678, 13.474, 1.56], [11.053, 10.311, 1.009], [7.257, 13.585, 8.804], [6.542, 5.85, 11.069], [13.333, 9.133, 0.624], [13.873, 4.862, 3.131], [11.587, 6.69, 7.912], [4.47, 9.041, 7.663], [0.275, 5.913, 14.076], [8.061, 8.603, 13.015]], "Te": [[8.346, 1.453, 8.147], [1.519, 5.431, 1.754], [8.585, 14.456, 3.398], [8.527, 1.501, 14.251], [10.785, 10.656, 3.611], [7.7, 3.389, 3.557], [14.206, 11.529, 10.51], [12.432, 6.82, 14.424], [1.577, 1.488, 1.296], [10.108, 12.546, 0.016], [0.413, 13.158, 14.394], [3.589, 3.863, 13.298], [5.601, 13.123, 6.589], [14.331, 10.071, 6.736], [13.166, 7.587, 9.835], [7.575, 3.458, 11.607], [10.357, 1.501, 6.123], [4.883, 14.263, 14.057], [2.667, 6.036, 5.955], [10.309, 8.798, 7.166], [1.483, 0.596, 11.624], [4.407, 0.56, 3.568], [6.342, 11.084, 2.197], [2.736, 0.526, 7.79], [11.515, 3.344, 1.873], [5.624, 1.306, 10.409], [10.39, 13.753, 10.714], [9.853, 6.74, 3.746], [0.385, 2.88, 4.659], [0.928, 12.637, 3.778], [2.391, 8.959, 9.363], [13.437, 13.839, 7.142], [5.319, 7.013, 2.548], [3.317, 9.987, 5.227], [6.04, 10.449, 9.252], [12.711, 1.841, 10.029], [10.12, 4.665, 12.565], [9.401, 12.199, 7.523], [12.798, 0.123, 3.126], [6.592, 5.383, 6.201], [9.295, 8.354, 0.703], [7.158, 8.983, 5.822], [5.382, 3.601, 0.874], [10.634, 10.144, 11.17], [0.29, 3.696, 12.744], [6.051, 6.944, 13.373], [10.086, 4.683, 8.521], [3.45, 12.184, 11.442], [13.025, 6.186, 5.781], [0.906, 4.338, 8.786], [14.023, 8.744, 3.108], [12.434, 1.056, 13.622], [7.968, 7.26, 9.421], [6.965, 11.006, 12.956], [4.384, 2.489, 6.703], [1.672, 7.439, 12.517], [4.264, 5.313, 9.857], [3.004, 10.019, 0.95]]}}, "structure_relaxed_by_dft": {"cubic_cell_side_angstrom": 14.619, "positions_angstrom": {"Ge": [[6.482, 0.975, 5.288], [9.745, 7.77, 11.493], [13.316, 12.24, 2.258], [12.341, 9.961, 8.49], [1.449, 11.255, 8.704], [10.401, 4.177, 4.395], [4.718, 6.592, 7.393], [3.116, 2.953, 2.613], [8.655, 12.039, 3.744], [8.204, 11.788, 11.009], [10.204, 1.882, 12.647], [1.697, 10.192, 3.264], [11.941, 2.724, 7.691], [1.308, 9.438, 14.044], [12.187, 13.285, 12.781], [9.949, 4.683, 0.385], [10.809, 0.58, 1.392], [4.608, 5.133, 4.199], [13.902, 3.92, 6.689], [0.47, 7.504, 7.678], [7.811, 11.7, 6.018], [4.786, 9.801, 11.527], [5.986, 3.259, 8.444], [1.37, 11.474, 12.673], [11.51, 13.156, 5.985], [8.152, 5.93, 2.098], [2.563, 2.259, 9.929], [12.269, 12.369, 9.664], [2.748, 1.194, 13.52], [13.351, 4.361, 10.494], [5.972, 0.804, 1.461], [5.583, 9.434, 3.985], [2.575, 13.56, 1.666], [11.119, 10.342, 0.991], [7.396, 14.193, 8.807], [6.514, 5.726, 11.037], [13.571, 9.256, 0.538], [14.024, 4.802, 3.209], [11.619, 6.609, 7.884], [4.574, 9.09, 7.664], [0.351, 5.903, 13.972], [8.009, 8.526, 13.139]], "Te": [[8.193, 1.769, 7.449], [1.548, 5.332, 1.638], [8.707, 14.59, 3.47], [8.65, 2.253, 0.151], [10.971, 10.727, 3.641], [7.898, 3.511, 3.387], [14.291, 10.803, 10.784], [12.627, 6.98, 14.204], [1.325, 1.385, 1.128], [10.255, 12.696, 0.065], [14.588, 12.963, 14.314], [3.502, 3.707, 13.231], [5.762, 13.243, 6.545], [14.374, 10.091, 6.725], [13.188, 7.668, 9.782], [7.296, 3.173, 11.329], [10.877, 1.185, 5.801], [4.743, 14.198, 14.002], [2.721, 6.36, 5.711], [10.36, 8.78, 7.222], [1.243, 0.476, 11.49], [4.115, 0.385, 3.461], [6.512, 11.324, 2.398], [2.749, 0.526, 7.908], [11.85, 3.444, 2.053], [5.301, 1.358, 10.318], [9.494, 14.456, 11.083], [9.959, 6.742, 3.863], [0.53, 2.793, 4.66], [0.877, 12.632, 3.837], [2.453, 8.755, 9.27], [13.669, 13.473, 7.509], [5.421, 7.179, 2.582], [3.417, 10.27, 5.384], [6.011, 10.739, 9.261], [12.838, 1.732, 9.918], [10.391, 4.521, 12.243], [9.563, 12.366, 7.872], [12.909, 0.113, 3.043], [6.57, 5.285, 6.078], [9.208, 8.46, 0.824], [7.325, 9.089, 5.878], [5.208, 3.4, 0.846], [10.455, 10.376, 11.46], [0.213, 3.679, 12.659], [6.189, 6.654, 13.46], [10.112, 4.539, 8.346], [3.448, 12.136, 11.254], [13.037, 6.209, 5.687], [0.896, 4.548, 8.663], [14.176, 8.688, 3.05], [12.47, 1.178, 13.796], [7.984, 7.252, 9.497], [6.792, 10.909, 13.169], [4.176, 2.478, 6.539], [2.04, 7.37, 12.665], [4.218, 5.37, 9.754], [3.195, 10.141, 1.104]]}}, "run_times": ["melt and quench on a learned NEP in LAMMPS, and an anneal on PET-MAD-S 1.6, 6 runs (100 atoms): 656 to 902 s each on 4 vCPUs (Intel Xeon).", "r²SCAN+rVV10 relaxation in VASP, 6 runs (100 atoms): 395 to 958 s each on 16 vCPUs (AMD EPYC, Intel Xeon).", "r²SCAN response to a field in VASP (100 atoms): 2,610 s on 16 vCPUs (AMD EPYC).", "r²SCAN+rVV10 force constants in VASP (100 atoms): 658 s on 16 vCPUs (Intel Xeon).", "r²SCAN+rVV10 elastic constants in VASP, 6 runs (100 atoms): 773 to 1,177 s each on 16 vCPUs (AMD EPYC, Intel Xeon).", "HSE06 levels in VASP, 4 runs (100 atoms): 123 to 243 s each on 16 vCPUs (AMD EPYC, Intel Xeon).", "r²SCAN optical spectrum in VASP, 4 runs (100 atoms): 327 to 457 s each on 16 vCPUs (AMD EPYC, Intel Xeon).", "r²SCAN response to a field in VASP, with no result, 3 runs: 69 to 143 s each on 16 vCPUs (AMD EPYC, Intel Xeon)."]}